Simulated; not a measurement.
{"formula": "CoO", "space_group": "Fm-3m", "property": "relaxed structure and ground state", "method": {"name": "r²SCAN+rVV10", "program": "dft", "in_general": "The crystal is relaxed with density functional theory in a plane-wave PAW code, using r²SCAN+rVV10, with spin. That is r²SCAN, a meta-GGA functional, with the nonlocal rVV10 term for dispersion forces. DFT starts from a learned potential's guess (PET-MAD or PET-OMat) where that lies near the starting structure, and from the starting structure too where the guess goes far. A few collinear magnetic orders are tried wherever a moment survives, and the relaxation keeps the starting symmetry unless such an order lowers it. All this is at 0 K, for perfectly ordered crystals, without zero-point energy, spin–orbit coupling or a Hubbard U."}, "caution": "Some of these results are doubtful; see the notes after them.", "values": {"volume_Å3_per_atom": 9.37, "density_g_per_cm3": 6.64, "formation_energy_eV_per_atom": -1.114, "cohesive_energy_eV_per_atom": 5.03, "band_gap_eV": 0.82, "least_direct_gap_eV": 1.39, "magnetic_order": "antiferromagnetic", "net_spin_moment_μB_per_formula_unit": 0.0, "largest_atomic_spin_moment_μB": 2.5}, "structure": {"cell": {"a": 4.216}, "sites": [["Co", "4a", 0, 0, 0], ["O", "4b", 0.5, 0.5, 0.5]], "relaxed_in": "r²SCAN+rVV10", "starting_structure": "a measured one from the Crystallography Open Database", "before_relaxation": {"space_group": "Fm-3m", "cell": {"a": 4.263}, "sites": [["Co", "4a", 0, 0, 0], ["O", "4b", 0.5, 0.5, 0.5]]}}, "measured": ["Measured at an unlisted temperature: a = 4.263 Å (Sasaki et al., Proceedings of the Japan Academy Series B, 1979; COD 1533087). The relaxed volume is 3.3% smaller."], "notes_on_the_results": {"notes": ["Relaxed CoO: space group Fm-3m, 2 atoms in the primitive cell, 9.37 Å³ per atom, 6.64 g/cm³", "Neighbours: Co has 6 O at 2.11 Å [CoO₆ octahedron]. O has 6 Co at 2.11 Å. The shortest Co–Co distance is 2.98 Å.", "Formation energy: −1.114 eV per atom, from ferromagnetic fcc Co (space group Fm-3m, lower in r²SCAN+rVV10 than its usual form) and O₂ molecules.", "Cohesive energy: 5.03 eV per atom, from free atoms. The elements' own are Co 4.99, O 2.85. The calculated values leave out spin–orbit coupling, which lowers the cohesive energy of this crystal by 0.04 eV per atom, to 4.99. That estimate has only the changes in the elements' own cohesive energies.", "Magnetism: antiferromagnetic, with no net moment. Spins are opposed in half of the Co–Co pairs at 2.98 Å and in all at 4.22 Å. The spins form alternating (111) layers, 2.4 Å apart. The pairs that O bridges at over 140° are Co–O–Co at 4.22 Å (180°), all opposed. The moments within atomic spheres, whose radii are about 0.4 of each atom's shortest bond and so grow with it, are Co ±2.50 μB.", "This is the lowest state found from 17 collinear starts. On the structure to which parallel spins first relaxed, rougher runs with fewer k-points give the states these energies in meV per Co, by the share of Co–Co pairs that are opposed: this order (half at 2.97 Å and all at 4.20 Å), −344; 1/4 at 2.97 Å and half at 4.20 Å, −294; 2/3 at 2.97 Å and none at 4.20 Å, −48; 2/3 at 2.97 Å and 1/3 at 4.20 Å, −16.8; parallel, 0. With each relaxed and with the full k-points, this state lies 111 meV per Co below parallel spins. The list leaves out further states, from +18.0 up. In the list, the states at −48, −16.8 and 0 are metals.", "The starting symmetry leaves electrons in a partly filled degenerate level, which this order's lower symmetry splits. Parallel spins weren't found with it split alike, so the difference between the two isn't a coupling of spins alone, and isn't counted as one.", "This order strains the crystal by up to 0.2%, which is averaged out in the structure above.", "Band gap (r²SCAN+rVV10): 0.82 eV, indirect. The least direct gap is 1.39 eV. That is in the zone of the magnetic cell, which is twice as large as the crystal's primitive cell and folds its bands."]}, "run_times": {"this_calculation": ["r²SCAN+rVV10 single point, 26 runs: from 1 s (2 atoms, 9×9×9 k-mesh, spin-polarised, light settings) to 3.9 min (4 atoms, 1,176 k-points, spin-polarised) on 4 vCPUs, summing to 15 min.", "r²SCAN+rVV10 relaxation, 3 runs (2 atoms, spin-polarised): from 18 s (17×17×17 k-mesh, 5 steps) to 77 s (17×17×17 k-mesh, 10 steps) on 4 vCPUs (Intel Xeon), summing to 2.1 min.", "r²SCAN+rVV10 relaxation, 5 runs (spin-polarised): from 19 s (4 atoms, 500 k-points, 5 steps) to 10 min (4 atoms, 5,324 k-points, 17 steps) on 16 vCPUs, summing to 16 min.", "r²SCAN+rVV10 relaxation, with its SCF unconverged (4 atoms, 500 k-points, spin-polarised): 38 s on 4 vCPUs (Intel Xeon).", "r²SCAN+rVV10 relaxation, with its SCF unconverged (4 atoms, 500 k-points, spin-polarised): 75 s on 16 vCPUs (Intel Xeon).", "r²SCAN+rVV10 single point with band energies, 3 runs (4 atoms, 1,323 k-points, spin-polarised): from 2.7 min (bands at 26 k-points) to 2.9 min (bands at 302 k-points) on 4 vCPUs (Intel Xeon), summing to 8.3 min.", "Together these used 6.3 vCPU-hours."]}}